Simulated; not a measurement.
{"formula": "Pt2RhIn", "space_group": "I4/mmm", "property": "optical response and colour of a metal", "method": {"name": "r²SCAN", "program": "dft", "known_error": "In our tests on 21 metals, its reflectance near 633 nm missed the measured one by 4 percentage points in the median, but by 19 to 28 in copper, TiN and AuAl₂, and in an earlier test by 38 in VN."}, "notes": ["The spectrum is that of independent particles, without local fields or spin–orbit coupling. The free electrons' damping isn't calculated, but taken as 0.1 eV. The transitions between bands are smeared by 0.1 eV, and their lifetimes, which would smooth peaks and dips, are left out.", "A reflectance is a flat surface's at normal incidence, and the colour is that of its mirror reflection in daylight. They and ε are means over polarisations. The film is free-standing and has that mean ε, and the sunlight is AM1.5G. The sphere is far smaller than the wavelength, and a value for a range is a mean over photon energy.", "These are the figures of the magnetic order that is given, and can change much with that order. The plasma energy and colour can be far off if the moments are false.", "The lowest plasmon is taken as the first energy at which ε₁ rises through zero with an ε₂ under 2, or under 5 if that zero is sharp. The strongest peak of energy loss can lie far higher. Over 8 eV ε₁ often grazes zero, so the plasmon can be many eV wide, and another zero could have counted. Its energy hasn't been tested against measurement.", "The remaining notes are on the crystal's structure and ground state.", "The magnetic orders were compared without spin–orbit coupling, which is strong on Rh, and can change which is lowest.", "r²SCAN can give a metal moments that are too large, or that the real one lacks, and can choose the wrong order."], "structure": {"cell": {"a": 4.017, "c": 7.916}, "sites": [["Pt", "4d", 0, 0.5, 0.25], ["Rh", "2a", 0, 0, 0], ["In", "2b", 0, 0, 0.5]], "relaxed_in": "r²SCAN", "starting_structure": "a calculated one from the Alexandria database"}, "values": {"unscreened_plasma_energy_of_free_electrons_eV": 5.21, "least_unscreened_plasma_energy_over_polarisations_eV": 5.13, "polarisation_of_plasmon_and_onset": "none, as they are those of the mean ε", "lowest_plasmon_eV": 20.63, "interband_onset_eV": null, "reflectance_percent": {"450 nm": 61, "550 nm": 59, "633 nm": 59, "650 nm": 59}, "permittivity_at_633_nm": {"ε1": -2.8, "ε2": 24}, "interband_ε2": {"0.5 eV": 44, "0.75 eV": 38, "1 eV": 32, "1.25 eV": 32, "1.5 eV": 33, "2 eV": 23, "3 eV": 14, "5 eV": 6.0}, "plasmonic_quality_−ε1/ε2_at_633_nm": 0.12, "colour_CIELAB": {"L*": 81, "a*": 0, "b*": -1, "C*": 1}, "sunlight_absorbed_by_an_opaque_piece_percent": 37, "daylight_through_a_10_nm_film_percent": 18, "width_of_hyperbolic_range_eV": 0.0, "absorption_of_a_small_sphere_in_water_um2_per_um3": {"400 to 700 nm": 13, "700 to 1350 nm": 4.6}, "mean_interband_ε2_from_800_to_2500_nm": 35}, "ground_state": {"method": "r²SCAN", "program": "dft", "energy_above_hull_meV_per_atom": 71, "magnetic_order": "ferromagnetic"}, "notes_on_the_results": {"notes": ["The free electrons' plasma energy is 5.21 eV (5.3 across c and 5.1 along c). The mean ε₁ first rises through zero at 1.22 eV, but with an ε₂ of 34 that is too damped to count as a plasmon. The lowest zero that is sharp, or has little loss, is the plasmon at 20.63 eV.", "Up to 8 eV, the mean ε₂ of the transitions between bands has a local peak of 7.1 at 6.7 eV. It is already over 1 at 0.3 eV, the lowest energy that is looked at, so no onset is given. A clear window, in which it stays under 1 just above the plasmon, is looked for only where the plasmon lies under 5 eV.", "At 633 nm, by axis, ε is −8.0 + 26i across c and 7.7 + 20i along c. Depending on the polarisation, it reflects 64% across c and 49% along c, a contrast of 15 points.", "The absorption of a small sphere of it in water has no strong, clear peak between 0.5 and 5 eV, but rises to 69 μm² per μm³ by 5 eV. The sphere's plasmon needs ε₁ near −3.5 and a small ε₂.", "From 1.36 eV to 2.56 eV, ε₁ is negative for one polarisation and positive for another, and that is the widest of several such stretches. But to count as hyperbolic it has to be larger in size than ε₂ in both, and no such range is 0.05 eV wide. Within that stretch it comes nearest at 1.92 eV, where ε is −8.4 + 27i across c and 7.3 + 19i along c."]}, "run_times": {"this_property": ["r²SCAN single point with independent-particle optics (4 atoms, 3,456 k-points, 70 bands, k·p interpolation between the k-points, spin-polarised): 3.2 min on 4 vCPUs (Intel Xeon)."]}}